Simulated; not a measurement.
{"formula": "Y2Se3", "space_group": "C2/m", "property": "Bader charges", "method": {"name": "r²SCAN+rVV10, with Bader's analysis of the density", "program": "our DFT code", "known_error": "In our tests on over 100 crystals, our DFT code's and VASP's mean charges of an element differed by 0.01 e in the median, and by about 0.3 e at most, in perchlorates, where our DFT code's match a calculation with all the electrons."}, "notes": ["A Bader charge is not an oxidation state: in a salt it's usually smaller, and in an alloy it also counts how the atoms share the space.", "Our own script averages the atoms' charges, and gives any maximum of the density on a bond between two like atoms of a non-metal or metalloid to those atoms.", "The remaining notes are on the crystal's structure and ground state.", "The gap in r²SCAN+rVV10 is typically 20 to 30% too narrow, by our tests."], "values": {"mean_charges_e": {"Y": 1.96, "Se": -1.31}, "mean_basin_volumes_Å3": {"Y": 15.1, "Se": 37.2}}, "structure": {"cell": {"a": 7.066, "b": 12.226, "c": 6.989, "beta": 109.53}, "sites": [["Y", "2a", 0, 0, 0], ["Y", "2d", 0, 0.5, 0.5], ["Y", "4g", 0, 0.3316, 0], ["Se", "4i", 0.2584, 0, 0.7535], ["Se", "8j", 0.2491, 0.3364, 0.7547]], "relaxed_in": "r²SCAN+rVV10", "starting_structure": "a calculated one from the Alexandria database"}, "ground_state": {"method": "r²SCAN+rVV10", "program": "our DFT code", "energy_above_hull_meV_per_atom": 0, "magnetic_order": "none"}, "run_times": {"this_property": ["Our DFT code, r²SCAN+rVV10 single point with Bader charges (10 atoms, 135 k-points): 16 s on 16 vCPUs (AMD EPYC)."]}}